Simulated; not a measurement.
{"property": "how strain changes a hop's barrier", "host": "rock-salt TiC", "formula": "TiC", "defect": "an interstitial B", "symbol": "B_i", "method": "Plane-wave PAW DFT, in a supercell of 128 sites with 4×4×4 k-points, Methfessel–Paxton smearing of 0.2 eV and the defect's own symmetry, at 0 K and without vibrations, dispersion or spin–orbit coupling. The starts are the lowest form and the highest saddle of the lowest path for long-range travel that a search with elastic bands had found in r²SCAN, without strain and with an older build. PBEsol relaxed the atoms to 0.005 eV/Å without strain, and to 0.01 at each strain of the series. The saddle, to twice those forces, came from a minimum-mode search on 2×2×2 k-points that tested its curvature and order once but not its ends, and was mostly followed by relaxations across that mode and our own Newton steps along it. r²SCAN and RPBE each moved the atoms again, without strain. Each method has its own lattice and elastic constants, and its cutoff's middle is 390 eV in PBEsol, 450 eV in r²SCAN and 390 eV in RPBE. Each relaxed cell was searched for lower electronic states of that symmetry. A strained one starts from the unstrained structure and magnetic order, so another form may come lower under strain. Dipoles come from the stress less the perfect supercell's, averaged over the defect's own symmetry.", "known_error": "This kind missed its check against measurements. The main methods missed five measured migration volumes, all small and four of them in metals, by 93% of their mean size on average, and one in its sign. PBEsol came within 15% on average of ten activation volumes of diffusion in Cu, Ag, Au and Al, but those are mostly the vacancy's formation. Five interstitials' anisotropies at rest in bcc metals came within 4% on average, though four were measured only as one range. No compound or saddle's anisotropy was checked. The k-mesh suits the barrier and the migration volume, in which its error mostly cancels, but is coarse for each state's own relaxation volume and dipole. ", "definitions": "Strain and stress are positive in tension. The conventional cell's a lies along x and its b in the plane of x and y, and tensors are listed as xx, yy, zz, yz, xz and xy. The elastic dipole is minus the formation energy's slope in the strain, with the atoms' chemical potentials fixed. The relaxation volume is that energy's slope in the pressure, where 1 Å³ is 6.24 meV/GPa. It's the crystal's change of volume at a fixed number of sites. An atom's listed neighbours are only its nearest, and may leave out bonds that are over about a tenth longer. The barrier is the saddle's energy over the lowest form's, which needn't lie beside it, and leaves out the defect's formation. The migration dipole is the saddle's less the mean over the lowest form's orientations, and a positive migration volume means that pressure raises the barrier. Under biaxial strain the crystal is a film on the named plane with a free face, and under uniaxial stress a bar along the named direction with free sides, both by linear elasticity. Slopes are for the printed orientation under each equivalent plane or direction. The series takes at each sign the one that lowers the energy most, as if the defect could turn, and does so for the form and the saddle separately, so it gives the easiest copy of this hop, which needn't be enough for long-range travel. The barrier's slopes hold only while a strain splits the lowest form's orientations by less than kT.", "notes": [], "host_crystal": {"space_group": "Fm-3m", "a_b_c_Å": {"PBEsol": [4.293, 4.293, 4.293], "r²SCAN": [4.327, 4.327, 4.327], "RPBE": [4.359, 4.359, 4.359]}, "volume_per_atom_Å3": {"PBEsol": 9.89, "r²SCAN": 10.13, "RPBE": 10.36}, "bulk_modulus_GPa": {"PBEsol": 268, "r²SCAN": 263, "RPBE": 238}, "elastic_constants_in_PBEsol_GPa": {"C11": 556, "C12": 124, "C44": 173}}, "lowest_form": {"structure_in_PBEsol": {"point_group_within_0.04_Å": "-43m", "in_words": "One B lies between the sites, with 4 C at 1.72 Å and 4 Ti at 2.09 Å.", "nearest_atoms_Å": ["B 0.00 0.00 0.00", "C -0.99 -0.99 -0.99", "C -0.99 0.99 0.99", "C 0.99 0.99 -0.99", "C 0.99 -0.99 0.99", "Ti -1.21 1.21 -1.21", "Ti -1.21 -1.21 1.21", "Ti 1.21 -1.21 -1.21", "Ti 1.21 1.21 1.21"]}, "Bader_charges_and_volumes_in_PBEsol": "B +0.85 e and 3.8 Å³; the perfect host's C -1.66 e and 11.8 Å³; the perfect host's Ti +1.66 e and 8.0 Å³", "elastic_dipole_eV": {"PBEsol": [11.6, 11.6, 11.6, 0.0, 0.0, 0.0], "r²SCAN": [10.9, 10.9, 10.9, 0.0, 0.0, 0.0], "RPBE": [10.6, 10.6, 10.6, 0.0, 0.0, 0.0]}, "relaxation_volume_Å3": {"PBEsol": 6.9, "r²SCAN": 6.7, "RPBE": 7.1}}, "saddle": {"structure_in_PBEsol": {"point_group_within_0.04_Å": "mmm", "in_words": "One B lies between the sites, with 2 C at 1.47 Å and 2 Ti at 1.93 Å. The host's other largest moves are Ti by 0.41 Å and Ti by 0.41 Å.", "nearest_atoms_Å": ["B 0.00 0.00 0.00", "C -1.04 1.04 0.00", "C 1.04 -1.04 0.00", "Ti -1.36 -1.36 0.00", "Ti 1.36 1.36 0.00"]}, "Bader_charges_and_volumes_in_PBEsol": "B +1.14 e and 3.8 Å³", "elastic_dipole_eV": {"PBEsol": [20.8, 20.8, 8.9, 0.0, 0.0, 7.5], "r²SCAN": [20.0, 20.0, 10.3, 0.0, 0.0, 8.5], "RPBE": [19.4, 19.4, 9.6, 0.0, 0.0, 7.8]}, "relaxation_volume_Å3": {"PBEsol": 10.1, "r²SCAN": 10.2, "RPBE": 10.8}}, "hop": {"largest_moves_between_its_ends": "B by (0.0, 0.0, 2.1) Å", "barrier_eV": {"PBEsol": 1.58, "r²SCAN": 1.33, "RPBE": 1.33}, "migration_dipole_eV": {"PBEsol": [9.2, 9.2, -2.6, 0.0, 0.0, 7.5], "r²SCAN": [9.1, 9.1, -0.6, 0.0, 0.0, 8.5], "RPBE": [8.8, 8.8, -1.0, 0.0, 0.0, 7.8]}, "migration_volume_Å3": {"PBEsol": 3.1, "r²SCAN": 3.6, "RPBE": 3.7}, "slopes_of_the_barrier": {"meV_per_%_of_biaxial_strain": {"(0 0 1)": {"PBEsol": -196, "r²SCAN": -185, "RPBE": -181}, "(0 1 0), (1 0 0)": {"PBEsol": -25, "r²SCAN": -40, "RPBE": -35}}, "meV_per_%_of_strain_under_uniaxial_stress": {"[1 0 0], [0 1 0]": {"PBEsol": -80, "r²SCAN": -74, "RPBE": -73}, "[0 0 1]": {"PBEsol": 60, "r²SCAN": 42, "RPBE": 45}}}, "classical_rates_with_an_assumed_prefactor_of_1e13_per_s": {"at_400_°C": {"log10_of_hops_per_s": {"PBEsol": 1.2, "r²SCAN": 3.1, "RPBE": 3.1}, "factor_at_1_GPa_of_pressure": {"PBEsol": 0.71, "r²SCAN": 0.68, "RPBE": 0.67}, "range_of_the_methods_in_decades": 1.9}}}, "agreement_of_the_methods": "Each of the defect's volumes and slopes has 3 methods. Of the 7 that aren't close to zero, they agree on every sign, and their range is a median 9% of the largest size.", "series_in_PBEsol": {"hydrostatic_pressure": {"volume_change_%": [-1.5, 0.0, 1.5], "pressure_GPa": [4.15, 0.0, -3.89], "lowest_form": {"mean_distance_from_B_to_its_4_nearest_C_Å": [1.716, 1.723, 1.729]}, "saddle": {"mean_distance_from_B_to_its_2_nearest_C_Å": [1.463, 1.466, 1.468]}, "barrier_eV": [1.657, 1.578, 1.499]}, "biaxial_strain_on_(0 0 1)_unless_another_is_named": {"strain_%": [-2.0, -1.0, 0.0, 1.0, 2.0], "stress_GPa": [-14.02, -6.61, 0.0, 5.9, 11.16], "volume_change_per_unit_strain": 1.55, "lowest_form": {"mean_distance_from_B_to_its_4_nearest_C_Å": [1.709, 1.716, 1.723, 1.729, 1.734]}, "saddle": {"plane": ["(0 1 0)", "(0 1 0)", null, "(0 0 1)", "(0 0 1)"], "mean_distance_from_B_to_its_2_nearest_C_Å": [1.466, 1.466, 1.466, 1.472, 1.479]}, "barrier_eV": [1.588, 1.593, 1.578, 1.397, 1.244]}, "uniaxial_stress_along_[1 0 0]_unless_another_is_named": {"strain_%": [-1.0, 0.0, 1.0], "stress_GPa": [-5.38, 0.0, 4.84], "volume_change_per_unit_strain": 0.64, "lowest_form": {"mean_distance_from_B_to_its_4_nearest_C_Å": [1.72, 1.723, 1.725]}, "saddle": {"direction": ["[0 0 1]", null, "[1 0 0]"], "mean_distance_from_B_to_its_2_nearest_C_Å": [1.468, 1.466, 1.469]}, "barrier_eV": [1.521, 1.578, 1.496]}}, "run_times": ["PBEsol relaxation and search for lower states of the perfect supercell, in the DFT code (128 atoms): 115 s on 32 vCPUs (Intel Xeon).", "PBEsol relaxation and search for lower states, in the DFT code (129 atoms): 163 s on 32 vCPUs (AMD EPYC).", "PBEsol relaxations and searches for lower states under strain of the perfect supercell, in the DFT code, 5 runs (128 atoms): 162 to 566 s each on 32 vCPUs (AMD EPYC, Intel Xeon).", "PBEsol relaxations and searches for lower states under strain, in the DFT code, 3 runs (129 atoms): 298 to 1,133 s each on 32 vCPUs (AMD EPYC, Intel Xeon).", "PBEsol saddle search, in the DFT code (129 atoms): 440 s on 32 vCPUs (Intel Xeon).", "PBEsol saddle search and search for lower states, in the DFT code (129 atoms): 263 s on 32 vCPUs (AMD EPYC).", "PBEsol saddle searches and searches for lower states under strain, in the DFT code, 3 runs (129 atoms): 626 to 2,009 s each on 32 vCPUs (Intel Xeon).", "r²SCAN relaxation and search for lower states of the perfect supercell, in the DFT code (128 atoms): 67 s on 32 vCPUs (AMD EPYC).", "r²SCAN relaxation and search for lower states, in the DFT code (129 atoms): 333 s on 32 vCPUs (Intel Xeon).", "r²SCAN saddle search and search for lower states, in the DFT code (129 atoms): 547 s on 32 vCPUs (AMD EPYC 9755).", "RPBE relaxation and search for lower states of the perfect supercell, in the DFT code (128 atoms): 42 s on 32 vCPUs (AMD EPYC).", "RPBE relaxation and search for lower states, in the DFT code (129 atoms): 305 s on 32 vCPUs (AMD EPYC).", "RPBE saddle search and search for lower states, in the DFT code (129 atoms): 212 s on 32 vCPUs (AMD EPYC)."]}